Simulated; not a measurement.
{"property": "adsorption energy", "adsorbate": "F", "adsorbate_name": "fluorine atom", "adsorbate_formula": "F", "surface": "TiN(111), with a full layer of F in the places of the next N", "series": ["Adsorption of single atoms on TiN(111), with a full layer of F in the places of the next N, changing the element", "Adsorption of the radicals CH3, NH2, OH and F on TiN(111), with a full layer of F in the places of the next N, changing the element", "Adsorption of F on TiN(111), changing how the surface is ended"], "definition": "The energy of the slab with one adsorbate, less those of the relaxed clean slab and the free adsorbate, so that a negative one means binding. It has no zero-point, thermal or spin–orbit term.", "method": "Plane-wave PAW DFT, with a dipole correction and Gaussian smearing of 0.2 eV, extrapolated to none. r²SCAN+rVV10 relaxed the slabs at a cutoff of 570 eV with a shifted 2×2 mesh, and their energies are single points with a shifted 3×3 mesh. rev-vdW-DF2, vdW-DF2 and RPBE each relaxed the lowest structure and its references again, with no search of its own (so a looser form may be lower in it) and with the slab scaled to its own lattice, at 510 eV (570 for vdW-DF2). The free adsorbate is in a box, at Γ with 0.01 eV of smearing. The DFT code's cutoffs are the middle of a smooth edge, and its single points have its search for lower electronic states. The slab's runs have no spin, and that with the adsorbate was tested for a magnetic state.", "slab": "The slab was cut from the bulk crystal, with 7 atomic layers, of which 4 are Ti. The lowest 3 are held at the bulk's places. A held layer of O covers its back. Its cell has 48 Ti, 36 N, 12 F and 12 O, and one adsorbate on one side, which is 1.08 per nm².", "search": "The learned potential PET-MAD with D3 and another learned potential proposed poses from 128 starts and 8 further moves. DFT took a few steps in 7 trials, and went on to relax 4. The search didn't look for reactions with the surface or for sites beneath it, which may lie lower. Starts were put in contact, so a barrier may lie between the gas and a structure here.", "known_errors": "This sort of face wasn't checked against measurements. On others r²SCAN+rVV10 mostly bound small adsorbates too strongly, with mean errors of 23% for atoms, radicals and CO on bare metals, 31% for other molecules there and 41% on bare conducting compounds. Against the RPA on its own structures, on Cu, Ru, Mo and TiN, r²SCAN+rVV10 bound molecules more strongly by 0.42 eV on average (44%, in 38 cases), and atoms and radicals by 0.45 eV (12%, in 17). rev-vdW-DF2 did so by 21% and 13%. In 70 random cases, two searches that were at least as thorough as this one differed by over 0.05 eV in five (by up to 1.2 eV, or about 50%), and in a sixth only one of them found a minimum with the molecule whole. So a lower structure is missed in a few per cent or more. In 25 cases, 1.3 to 2 times the area moved the energy by 0.02 eV on average (1%), and 0.19 at most. On ten metallic faces two more held layers moved CO's and O's energies by 0.06 eV on average (2%), and by 0.13 at most.", "notes": ["The full, ordered layer is an idealised ending."], "adsorption_energy_eV": {"r²SCAN+rVV10": -4.13, "rev-vdW-DF2": -3.98, "vdW-DF2": -3.88, "RPBE": -3.39}, "the_same_from_half_of_F2_eV": {"r²SCAN+rVV10": -3.27, "rev-vdW-DF2": -2.8, "vdW-DF2": -2.96, "RPBE": -2.4}, "in_r²SCAN+rVV10": {"geometry": {"about": "A bond here is a distance within 0.4 Å of the sum of two covalent radii, or 0.3 Å with H.", "binding": "It is bonded to 3 Ti of the surface, in a hollow with no atom of the next layer beneath it. Within the slab 3 Ti–F bonds opened and 1 Ti–F bond formed.", "bonds_to_the_surface": {"adsorbate F to surface Ti (which had 3 F and 3 N among its neighbours)": {"ang": [2.01, 2.21, 2.21], "bond_index_ICOBI": [0.32, 0.2, 0.2]}}, "height_of_its_lowest_F_over_the_outermost_F_ang": 0.01, "largest_move_in_the_slab_but_for_H_ang": {"F": 2.11}, "shortest_distance_to_its_periodic_images_ang": 10.35}, "parts_of_the_energy_eV": {"straining_the_slab": 2.13, "joining_the_two_in_those_shapes": -6.26}, "rVV10's_term_within_the_whole_eV": -0.12, "bader_charges_e": {"net_on_the_adsorbate's_atoms": -0.77, "at_its_closest_bonds_before_and_after": {"surface Ti (which had 3 F and 3 N among its neighbours)": [1.79, 1.84]}}, "work_function_clean_and_covered_eV": [4.33, 4.82], "d_band_centre_of_the_clean_site_from_the_fermi_level_eV": {"Ti": 0.66}, "moments_muB": {"free_adsorbate": 1.0, "clean_slab": 0.0, "slab_with_the_adsorbate": 0.0, "of_which_on_the_adsorbate_by_hirshfeld": 0.0}, "vibrations": {"about": "Harmonic and unscaled. The slab is fixed but for atoms bonded to the adsorbate (unless 6.5 or more times as heavy as their partner), so some modes are partly the slab's. The zero-point change is with all of it fixed. The adsorbed list has only modes with over 12% of their kinetic energy on the adsorbate. Modes against the surface are rough, and those under 100 cm⁻¹ aren't listed.", "adsorbed_per_cm": [487], "change_of_zero_point_energy_on_adsorption_eV": 0.06}, "other_relaxed_structures": [{"binding": "It is bonded to 2 Ti of the surface. Within the slab 2 Ti–F bonds opened and 1 Ti–F bond formed.", "closest_bonds": ["adsorbate F to surface Ti (which had 3 F and 3 N among its neighbours), 1.95 Å", "adsorbate F to surface Ti (which had 3 F and 3 N among its neighbours), 2.06 Å"], "energy_from_the_same_zero_eV": -4.11}, {"binding": "It is bonded to 3 Ti of the surface, in a hollow with an atom of the next layer beneath it. Within the slab 2 Ti–F bonds opened.", "closest_bonds": ["adsorbate F to surface Ti (which had 3 F and 3 N among its neighbours), 1.97 Å", "adsorbate F to surface Ti (which had 3 F and 3 N among its neighbours), 2.14 Å"], "energy_from_the_same_zero_eV": -4.11}, {"binding": "It is bonded to 2 Ti of the surface. Within the slab 1 Ti–F bond opened.", "closest_bonds": ["adsorbate F to surface Ti (which had 3 F and 3 N among its neighbours), 1.94 Å", "adsorbate F to surface Ti (which had 3 F and 3 N among its neighbours), 2.05 Å"], "energy_from_the_same_zero_eV": -4.04}], "structure": {"about": "In Å, from the slab's nearest atom, with z along the outward normal.", "cell_ang": [[10.347, 0.0, 0.0], [-5.174, 8.961, 0.0], [0.0, 0.0, 26.0]], "adsorbate": ["F -0.76 -1.31 1.32"], "nearest_atoms_of_the_slab": ["Ti 0.00 0.00 0.00", "Ti -0.17 -3.13 0.21", "Ti -2.62 -1.71 0.21", "F -1.93 -3.34 1.41", "F 1.71 0.01 1.27", "F -0.84 1.49 1.27", "N 0.80 -1.58 -1.02", "N -1.76 -0.10 -1.02", "F 1.77 -2.95 1.20", "F -3.44 0.05 1.20", "N -1.74 -3.01 -1.10", "F -0.03 -4.68 1.55", "F -4.04 -2.37 1.55", "Ti 2.53 -1.46 0.00", "Ti -2.53 1.46 0.00", "Ti -0.86 -1.49 -2.28", "Ti -2.61 -4.53 -0.01"]}}, "as_the_other_functionals_relaxed_it": {"rev-vdW-DF2": {"lattice_longer_by_percent": 0.1, "bond_from_its_F_to_Ti_ang": 2.01}, "vdW-DF2": {"lattice_longer_by_percent": 2.5, "bond_from_its_F_to_Ti_ang": 2.06}, "RPBE": {"lattice_longer_by_percent": 1.2, "bond_from_its_F_to_Ti_ang": 2.03}}, "orbital_levels_from_the_vacuum_eV": {"about": "An empty level within 1.2 eV of the vacuum is left out.", "r²SCAN+rVV10": {"free_adsorbate": {"highest_filled": -10.74, "lowest_empty": -8.07}}}, "runs_below": "They are those on the slab with its adsorbate, and any that ran out of memory. The references' had like inputs, and are left out with their warnings. The first steps were stopped after six on purpose, which the DFT code can call a failure.", "run_times": ["relaxations with a learned potential, and not DFT (109 atoms): 11 s on one shared H100.", "search for poses with the learned potential PET-MAD-S 1.6.0 and D3 (109 atoms): 754 s on 16 vCPUs (Intel Xeon).", "r²SCAN+rVV10 first steps from several poses in the DFT code, 2 runs (109 atoms): 533 to 729 s each on 8 vCPUs (AMD EPYC).", "r²SCAN+rVV10 forces at displaced structures, for vibrations, in the DFT code (109 atoms): 1,762 s on 8 vCPUs (AMD EPYC).", "r²SCAN+rVV10 single point (109 atoms): 1,228 s on 16 vCPUs (AMD EPYC).", "r²SCAN+rVV10 single point, 3 runs (109 atoms): 483 to 592 s each on 8 vCPUs (AMD EPYC).", "rev-vdW-DF2 relaxation (109 atoms): 96 s on 8 vCPUs (AMD EPYC).", "rev-vdW-DF2 single point (109 atoms): 112 s on 8 vCPUs (AMD EPYC).", "vdW-DF2 relaxation (109 atoms): 230 s on 8 vCPUs (AMD EPYC).", "vdW-DF2 single point (109 atoms): 116 s on 8 vCPUs (AMD EPYC).", "RPBE relaxation (109 atoms): 109 s on 8 vCPUs (AMD EPYC).", "RPBE single point (109 atoms): 86 s on 8 vCPUs (AMD EPYC)."]}